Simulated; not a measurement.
{"property": "formation energy and charge levels of a defect in a 2D semiconductor or insulator", "host": "monolayer h-BN (honeycomb)", "formula": "BN", "defect": "Br on a site of N", "symbol": "Br_N", "series": ["Atoms on a site of N, in monolayer h-BN, with what is put in changing", "Monolayers with Br on the site of an anion, with the host changing"], "method": "Plane-wave PAW DFT in our DFT code, on a free-standing monolayer that repeats only in its plane, with no symmetry and no vibrations. r²SCAN+rVV10 made 74 rough relaxations in a cell of 50 sites at one k-point, from different sites, remade bonds, random moves and net spins, and from the lowest neutral shapes among 120 relaxations in the learned potential PET-MAD and in another. r²SCAN+rVV10 relaxed the lowest few at each charge in the main cell of 162 sites at Γ, and HSE06, which has no dispersion here, relaxed the lowest few of those, and each charge's shape at the next. r²SCAN+rVV10 also tried HSE06's lowest. rev-vdW-DF2 relaxed only r²SCAN+rVV10's lowest, or failing that HSE06's. Each of these three functionals has its own lattice, which is held. Forces were brought under 0.025 eV/Å. The charges from −2 to +2 were tried. The screened hybrid is a single point on HSE06's structure. It is r²SCAN with a share of exact exchange that follows the sheet's calculated screening, from 18% at short range to 100% at long range. Spin–orbit coupling is only in the values that name it, which are single points with any moment along the normal. Each listed charge's lowest state in the main cell was tested by our DFT code's search for lower electronic states. A charged cell is corrected to a lone defect by our own form of the dielectric-slab correction (after Komsa and others, Phys. Rev. X 4, 031044), with r²SCAN+rVV10's static polarisabilities and the far atoms' potentials.", "lab_check_and_known_error": "This kind missed its lab check for levels, sites and ionisation energies, and passed it for the type of doping. The levels were measured by tunnelling in Mo and W dichalcogenides on substrates, while these sheets are free, and are themselves uncertain by 0.1 to 0.35 eV. With spin–orbit shifts added, HSE06's one-electron levels missed 21 measured depths by 0.30 eV on average (14% of the gap, against a mark of 10%), mostly by being shallower, and ordered 87% of clearly different pairs rightly. Its charge transition levels missed 12 by 0.29 eV (15%), the screened hybrid's by 0.27 (14%), and both ordered only 55% rightly. HSE06 had the measured type of doping in 24 of 26 cases, and the site, shape or spin in 10 of 14, some of them measured on thicker crystals, and two hosts' ionisation energies missed by 3% on average. Before doubtful measurements were set aside those were 25 of 29, 10 of 15 and, for three hosts, 6%. No formation energy was checked against a measurement. In r²SCAN+rVV10, and mostly in Mo and W dichalcogenides, a cell about twice as large moved formation energies and levels by 0.02 eV on average (under 1% of the mean energy or gap), though a shallow carrier's can move by 0.2. In that functional VASP repeated 49 formation energies to 0.02 eV on average (0.7% of their mean size), and 99 levels to under 0.01 eV (0.3% of the gap). In 59 cases from across this kind, a search with three times the starts found an HSE06 state that was over 0.1 eV lower (4% of a typical gap) at 10 of 195 charges, by up to 0.85 eV, though at none in a Mo or W dichalcogenide.", "definitions": "A defect counts as named while its guests stay near their sites and no other atom leaves its own by most of a bond. Other defects of the same atoms, such as swaps, weren't searched in full. Charge transition levels are thermodynamic, between the lowest shapes and spins found at each charge, and include the weakly screened energy of charging a sheet in vacuum. Of the band gaps, only the screened hybrid's and G₀W₀'s have that energy too, so a level just beyond another method's edge (a negative depth) can be inside a free sheet's gap. The screened hybrid's depths can be a few tenths of an eV too large, as its gap is mostly wider than G₀W₀'s and lacks spin–orbit coupling. A substrate or a dielectric would narrow the gap, and make donors and acceptors shallower. A carrier spreads over the cell if its mean weight on the outer half of the atoms is over 60% of that on all. A charge that is only such a carrier isn't counted, and a method that doesn't hold a charge has no value for its levels. A defect that is positive at mid-gap acts as a donor, and one that is negative as an acceptor, while a neutral one may still be a deep trap. There two charges are given where a level lies within 0.1 eV, and a neutral defect's spread carrier counts as given up. The screening length is 2π times the in-plane polarisability. One-electron levels are Kohn–Sham eigenvalues above that method's valence band, aligned by the far atoms with no charge correction. They're among the ten bands on either side of the last filled one, less those that spread over the cell. Without spin or spin–orbit coupling each holds two electrons. HSE06's solid reservoirs have r²SCAN+rVV10's cells, which are scaled to its own minimum unless they hold layers, chains or molecules. In a limit that is rich in one of the host's elements, the monolayer sets the other's, and no further compound is considered. A method in which the monolayer is unstable against its elements has no such limits. Heights count from the bent sheet, and nearest atoms are in Å from the defect's middle, with z along the normal. Moments are Hirshfeld's. A small v is a vacancy.", "notes": ["The bottom of this sheet's conduction band is a weakly bound state near the vacuum level, so depths from it are less sure.", "Br_N(+2) bends or strains the whole cell, so its energy depends on the cell's size.", "At the charge -2 an atom drifted away from the sheet in at least one method, so the levels and the stable charges leave it out."], "host_values": {"lattice_constants_Å": {"HSE06": [2.495], "r²SCAN+rVV10": [2.499], "rev-vdW-DF2": [2.509]}, "bonds_in_HSE06_Å": {"B–N": [1.44]}, "band_gap_eV": {"HSE06": 5.67, "screened hybrid": 7.72, "r²SCAN+rVV10": 5.21, "rev-vdW-DF2": 4.36, "r²SCAN+rVV10 with spin–orbit coupling": 5.21, "G₀W₀ from r²SCAN, on HSE06's structure": 7.34}, "valence_band_from_the_vacuum_eV": {"HSE06": -6.57, "screened hybrid": -7.85, "r²SCAN+rVV10": -6.04, "rev-vdW-DF2": -5.97, "r²SCAN+rVV10 with spin–orbit coupling": -6.04}, "static_screening_length_in_r²SCAN+rVV10_Å": 8.6, "formation_energy_eV_per_formula_unit": {"HSE06": -2.67, "r²SCAN+rVV10": -2.69, "rev-vdW-DF2": -2.55}}, "formation_energy_when_neutral_eV": {"from solid Br (Cmce) and N₂ gas": {"HSE06": 5.29, "r²SCAN+rVV10": 5.41, "rev-vdW-DF2": 5.25}, "on the two limits": "They are lower bounds, since a guest's own compounds with the host's elements may form first, which can raise them by several eV.", "B-rich, with Br from solid Br (Cmce)": {"HSE06": 2.62, "r²SCAN+rVV10": 2.72, "rev-vdW-DF2": 2.7}, "N-rich, with Br from solid Br (Cmce)": {"HSE06": 5.29, "r²SCAN+rVV10": 5.41, "rev-vdW-DF2": 5.25}}, "charge_with_the_Fermi_level_at_mid_gap": {"HSE06": "0", "screened hybrid": "0", "r²SCAN+rVV10": "0", "rev-vdW-DF2": "0"}, "charges_stable_within_the_gap": {"HSE06": [1, 0, -1], "screened hybrid": [2, 1, 0, -1]}, "charge_transition_levels": [{"transition": "(+2/+1)", "from_the_vacuum_eV": {"HSE06": -6.91, "screened hybrid": -7.06, "r²SCAN+rVV10": -6.96, "rev-vdW-DF2": -7.03, "r²SCAN+rVV10 with spin–orbit coupling": -6.96}, "above_the_valence_band_eV": {"HSE06": -0.35, "screened hybrid": 0.79, "r²SCAN+rVV10": -0.92, "rev-vdW-DF2": -1.05, "r²SCAN+rVV10 with spin–orbit coupling": -0.92}, "below_the_conduction_band_eV": {"HSE06": 6.01, "screened hybrid": 6.93, "r²SCAN+rVV10": 6.13, "rev-vdW-DF2": 5.42, "r²SCAN+rVV10 with spin–orbit coupling": 6.13}}, {"transition": "(+1/0)", "from_the_vacuum_eV": {"HSE06": -6.42, "screened hybrid": -6.38, "r²SCAN+rVV10": -6.24, "rev-vdW-DF2": -6.45, "r²SCAN+rVV10 with spin–orbit coupling": -6.24}, "above_the_valence_band_eV": {"HSE06": 0.15, "screened hybrid": 1.46, "r²SCAN+rVV10": -0.2, "rev-vdW-DF2": -0.48, "r²SCAN+rVV10 with spin–orbit coupling": -0.2}, "below_the_conduction_band_eV": {"HSE06": 5.52, "screened hybrid": 6.25, "r²SCAN+rVV10": 5.41, "rev-vdW-DF2": 4.84, "r²SCAN+rVV10 with spin–orbit coupling": 5.41}}, {"transition": "(0/-1)", "from_the_vacuum_eV": {"HSE06": -1.23, "screened hybrid": -1.23, "r²SCAN+rVV10": -1.33, "rev-vdW-DF2": -1.58, "r²SCAN+rVV10 with spin–orbit coupling": -1.33}, "above_the_valence_band_eV": {"HSE06": 5.34, "screened hybrid": 6.62, "r²SCAN+rVV10": 4.71, "rev-vdW-DF2": 4.39, "r²SCAN+rVV10 with spin–orbit coupling": 4.71}, "below_the_conduction_band_eV": {"HSE06": 0.33, "screened hybrid": 1.1, "r²SCAN+rVV10": 0.49, "rev-vdW-DF2": -0.03, "r²SCAN+rVV10 with spin–orbit coupling": 0.49}}], "agreement_of_the_methods": "HSE06, r²SCAN+rVV10 and rev-vdW-DF2 agree on the sign of the formation energy from the elements, and span 0.16 eV, or 3% of the largest. HSE06, screened hybrid, r²SCAN+rVV10 and rev-vdW-DF2 agree on its charge at mid-gap. From the vacuum, the 4 functionals' (+2/+1) levels span 0.15 eV, or 3% of HSE06's gap. From the vacuum, the 4 functionals' (+1/0) levels span 0.21 eV, or 4% of HSE06's gap. From the vacuum, the 4 functionals' (0/-1) levels span 0.35 eV, or 6% of HSE06's gap.", "states": [{"charge": 2, "method": "HSE06", "net_spin_μB": 0, "structure": "One Br lies 1.40 Å along the normal from a site of N, with 3 B at 2.14 Å. The sheet bends by 0.8 Å across the cell.", "Bader_charges_e": ["Br -0.47"], "one_electron_levels_in_the_gap_eV": {"HSE06": ["2.87: empty, 69% on B, 21% on N, 10% on Br", "3.70 (×2): empty, 59% on B, 28% on Br, 13% on N", "4.23: empty, 56% on B, 22% on Br, 22% on N", "4.53 (×2): empty, 67% on B, 25% on N, 8% on Br", "5.44 (×2): empty, 66% on B, 32% on N", "5.49 (×2): empty, 71% on B, 26% on N"], "r²SCAN+rVV10 with spin–orbit coupling": ["2.14 (×2): empty", "2.92 (×2): empty", "2.96 (×2): empty", "3.57 (×2): empty", "3.80 (×4): empty", "4.68 (×2): empty", "4.73 (×4): empty", "4.81 (×2): empty"]}, "charge_correction_eV": 3.62, "nearest_atoms": ["Br 0.00 0.00 2.14", "B 0.00 -1.75 0.92", "B -1.52 0.88 0.92", "B 1.52 0.88 0.93", "N -2.55 0.00 0.68", "N -1.27 -2.20 0.68", "N 1.28 -2.20 0.68", "N -1.27 2.21 0.68", "N 2.55 0.00 0.69", "N 1.27 2.21 0.69", "B -2.54 -1.47 0.61", "B 2.54 -1.47 0.62", "B 0.00 2.94 0.62"]}, {"charge": 1, "method": "HSE06", "net_spin_μB": 1, "structure": "One Br lies 1.95 Å along the normal and 0.17 Å sideways from a site of N, with 1 B at 2.04 Å. From it, that site's other neighbours are 2 B at 2.66 Å. The sheet bends by 0.5 Å across the cell.", "largest_moments_μB": ["B 0.27", "B 0.27", "Br 0.20"], "Bader_charges_e": ["Br -0.51"], "one_electron_levels_in_the_gap_eV": {"HSE06": ["4.29: up, empty, 79% on B, 14% on N, 7% on Br", "4.45: up, empty, 76% on B, 18% on N, 6% on Br", "5.18: up, empty, 69% on B, 22% on N, 8% on Br", "5.49: up, empty, 74% on B, 23% on N", "5.63: up, empty, 50% on B, 29% on N, 21% on Br", "2.21: down, empty, 67% on B, 19% on Br, 14% on N", "4.61: down, empty, 76% on B, 18% on N, 6% on Br", "5.35 (×2): down, empty, 70% on B, 21% on N, 9% on Br"], "r²SCAN+rVV10 with spin–orbit coupling": ["1.68: empty", "3.34: empty", "3.73: empty", "3.89: empty", "4.46: empty", "4.62 (×2): empty", "4.74: empty", "4.92: empty", "4.97 (×2): empty", "5.10 (×2): empty", "5.13 (×2): empty", "5.20 (×2): empty"]}, "charge_correction_eV": 0.88, "nearest_atoms": ["Br 0.07 0.05 2.27", "B -0.11 -1.57 0.17", "B -1.41 0.68 0.17", "B 1.35 0.77 0.87", "N -1.28 2.08 0.17", "N 1.16 -2.16 0.18", "N -2.58 -0.07 0.09", "N -1.34 -2.21 0.10", "N 1.20 2.13 0.51", "N 2.45 -0.03 0.52", "B -0.05 2.83 0.31", "B 2.44 -1.47 0.32", "B -2.60 -1.51 0.07"], "next_states_found": [{"higher_by_eV": {"HSE06": 0.02}, "net_spin_μB": 1, "structure": "One Br lies 1.81 Å along the normal and 0.20 Å sideways from a site of N, with 2 B at 2.14 Å. From it, that site's other neighbours are 1 B at 2.75 Å. The sheet bends by 0.5 Å across the cell."}]}, {"charge": 0, "method": "HSE06", "net_spin_μB": 0, "structure": "One Br lies 2.37 Å along the normal and 0.66 Å sideways from a site of N, with 1 B at 1.99 Å. From it, that site's other neighbours are 2 B at 3.19 Å. Around a taken site of N, B–B has closed from 2.50 to 2.09 Å. The sheet bends by 0.5 Å across the cell.", "Bader_charges_e": ["Br -0.63"], "one_electron_levels_in_the_gap_eV": {"HSE06": ["5.04: empty, 77% on B, 18% on N, 5% on Br", "5.65: empty, 65% on B, 29% on N, 6% on Br"], "r²SCAN+rVV10 with spin–orbit coupling": ["4.27 (×2): empty", "4.92 (×2): empty"]}, "nearest_atoms": ["Br 0.28 0.16 2.71", "B -0.41 -1.44 0.04", "B -1.45 0.37 0.04", "B 1.15 0.67 1.00", "N -1.45 1.85 0.10", "N 0.88 -2.18 0.10", "N -2.77 -0.20 -0.02", "N -1.56 -2.30 -0.02", "N 2.24 -0.13 0.53", "N 1.01 2.01 0.53", "B 2.18 -1.55 0.27", "B -0.25 2.66 0.27", "B -2.82 -1.63 -0.03"]}, {"charge": -1, "method": "HSE06", "net_spin_μB": 1, "structure": "One Br lies 2.60 Å from the sheet's middle plane, leaning from its nearest atom, with 1 B at 2.06 Å. A site of N is empty, and around it B–B is 1.94 and 2.59 (×2) Å, against 2.50 Å in the perfect sheet. The sheet bends by 0.5 Å across the cell.", "largest_moments_μB": ["B 0.23", "B 0.23", "B 0.15", "Br 0.09"], "Bader_charges_e": ["Br -0.66"], "one_electron_levels_in_the_gap_eV": {"HSE06": ["0.25 (×2): up, filled, 54% on N, 30% on Br, 16% on B", "0.47: up, filled, 49% on Br, 42% on N, 9% on B", "0.59: up, filled, 55% on N, 34% on Br, 12% on B", "4.13: up, filled, 72% on B, 19% on N, 9% on Br", "0.28: down, filled, 51% on N, 38% on Br, 11% on B", "0.35: down, filled, 41% on N, 34% on B, 25% on Br", "0.50: down, filled, 53% on Br, 37% on N, 9% on B", "0.62: down, filled, 55% on N, 34% on Br, 11% on B", "5.62: down, empty, 75% on B, 17% on N, 7% on Br"], "r²SCAN+rVV10 with spin–orbit coupling": ["0.22 (×2): filled", "0.32: filled", "0.36: filled", "0.50 (×2): filled", "0.67 (×2): filled", "3.75: filled", "4.92: empty"]}, "charge_correction_eV": 0.99, "nearest_atoms": ["Br 0.45 0.26 2.92", "B -1.55 0.23 -0.03", "B -0.58 -1.46 -0.03", "B 0.85 0.49 0.91", "N -1.61 1.76 -0.05", "N 0.72 -2.27 -0.05", "N -2.92 -0.30 0.15", "N -1.72 -2.38 0.15", "N 2.04 -0.25 0.45", "N 0.80 1.89 0.45", "B 2.00 -1.64 0.14", "B -0.42 2.55 0.14", "B -2.98 -1.72 0.20"]}], "run_times": ["r²SCAN+rVV10 single point in our DFT code (50 atoms): 9 s on 4 vCPUs (AMD EPYC).", "r²SCAN+rVV10 rough relaxations of the search, up to eight in turn, in our DFT code, 16 runs (50 atoms): 76 to 1,795 s each on 4 vCPUs (AMD EPYC, Intel Xeon).", "relaxations with a learned potential, and not DFT (50 atoms): 13 s on one shared H100.", "relaxations with the learned potential PET-MAD, and not DFT (50 atoms): 121 s on 16 vCPUs (AMD EPYC).", "r²SCAN+rVV10 single point in our DFT code, 6 runs (162 atoms): 28 to 74 s each on 16 vCPUs (AMD EPYC).", "r²SCAN+rVV10 relaxation in our DFT code, 7 runs (162 atoms): 95 to 1,175 s each on 16 vCPUs (AMD EPYC).", "HSE06 single point in our DFT code (162 atoms): 16 s on one H200.", "HSE06 relaxation in our DFT code, 12 runs (162 atoms): 15 to 61 s each on one H200.", "HSE06 search for a lower electronic state in our DFT code, 4 runs (162 atoms): 24 to 30 s each on one H200.", "r²SCAN+rVV10 search for a lower electronic state in our DFT code, 5 runs (162 atoms): 81 to 164 s each on 16 vCPUs (AMD EPYC).", "screened hybrid single point in our DFT code (162 atoms): 33 s on one H200.", "screened hybrid single point with a search for a lower electronic state in our DFT code, 3 runs (162 atoms): 33 to 70 s each on one H200.", "rev-vdW-DF2 single point in our DFT code (162 atoms): 27 s on 16 vCPUs (AMD EPYC).", "rev-vdW-DF2 relaxation with a search for a lower electronic state in our DFT code, 4 runs (162 atoms): 94 to 230 s each on 16 vCPUs (AMD EPYC).", "r²SCAN+rVV10 spin–orbit single point in our DFT code (162 atoms): 14 s on one H200.", "r²SCAN+rVV10 spin–orbit single point with a search for a lower electronic state in our DFT code, 4 runs (162 atoms): 10 to 30 s each on one H200.", "HSE06 search for a lower electronic state in our DFT code (162 atoms): 903 s on 16 vCPUs (AMD EPYC).", "screened hybrid single point with a search for a lower electronic state in our DFT code (162 atoms): 92 s on one H100."]}